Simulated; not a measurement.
{"material": "amorphous Hf₀.₇Si₀.₃O₂ on monolayer MoSe₂", "family": "amorphous insulators on monolayer channels", "design": {"channel": "MoSe2", "host": "Hf", "guest": "Si", "share": 0.3, "nitrogen": 0}, "what": "one periodic stack of amorphous Hf₀.₇Si₀.₃O₂ and monolayer MoSe₂, with two interfaces", "formula": "Hf28Mo12H8O84Se24Si12", "method": "A stack is periodic, with one perfect trigonal prismatic sheet of 12 formula units between the two faces of a film of the insulator. The film was melted and quenched alone by the learned potential PET-MAD, with every mass set to 25 u, and four hydrogens on each face, which extra anions balance (two H₂O in an oxide). Restraints kept it within 21 Å, the anions apart, and each hydrogen on an anion near its face. That potential, with D3's dispersion, laid the sheet on the film and set the stack's height. Then r²SCAN+rVV10 relaxed its atoms for up to about eight steps at Γ, and r²SCAN at one other k-point lined up the sheet and the film's middle by the potentials at their atoms. The insulator's edges are medians over 6 cells of the glass alone, which PET-MAD quenched and r²SCAN relaxed. They are from PBE0 with 1/ε∞ of exact exchange, in one snapshot of PET-MAD's zero-point and 300 K vibrations. The sheet is cut from the 2H crystal, as r²SCAN+rVV10 relaxes that. Its edges are the free sheet's in HSE06, each moved as spin–orbit coupling moves r²SCAN's. The code is our DFT code, but for the crystal, the spin–orbit shifts and the glass's ε∞, which are VASP's.", "check_against_measurements": {"summary": "This method failed its check, against 20 barriers for holes by photoemission on MoS₂ and WS₂ of one or more layers. A change of insulator was 1.31 eV off (root mean square), where 0.5 was allowed and predicting no change gives 1.28. The values were 1.0 eV off, and the worst, one each of TiO₂ and ZnO, 2.5 eV. Three changes of channel on silica were 0.95 eV off, against 0.57. Six conduction edges by internal photoemission were from 0.4 eV too low to 1.4 eV too high. These figures are from before hydrogen was tethered to the anions in the melt. The channel's gap, which the barrier for electrons subtracts, is unchecked, as are the density, the permittivity and the bonds.", "properties": {}}, "caveats": ["The barriers rest on the dipoles of the film's faces, which the potential and the assumed amount of hydrogen set, and the standard errors leave that out. The potential feels no long-range field, and nothing keeps a film unpolarised. So a stack's barriers are for the film's middle, between faces whose own can differ by 2 eV. An insulator that is grown on a sheet may meet it quite differently, and its screening of the sheet's gap isn't included.", "A stack has a gap if r²SCAN gives it over 0.3 eV at its one k-point. The others are averaged in, and the mean is unsound if they are the majority.", "By our own rule, a cell is partly crystallised if its cations' strongest Bragg peak is over half a perfect crystal's. Glassy ones have 0.15 to 0.4 of it, and some lie between.", "The hybrid's gaps of these glasses can miss those of real films by about 2 eV either way. Silica's is 9.9 eV against a measured 8.9 (Afanas'ev and Stesmans, 2000).", "The quick quench leaves defects in some films, such as molecules of water, or silicon with under four anions."], "this_stack": {"electron_barrier_ev": 2.166, "hole_barrier_ev": 2.936, "r2scan_gap_at_one_k_point_ev": 1.987}, "mean_of_all_stacks": {"electron_barrier_ev": 1.999, "hole_barrier_ev": 3.102, "percent_with_a_gap": 100.0}, "partly_crystallised": false, "strongest_bragg_peak_of_the_cations": 0.211, "closest_pair_across_without_hydrogen": {"atoms": "Se–O", "angstrom": 2.87}, "hydrogens_on_no_anion": 0, "oxygens_with_two_or_more_hydrogens": 0, "silicons_with_under_four_anions": 0, "quench_ps": 14.1, "structure_from_learned_potential": {"lattice_angstrom": [[11.46, 0.0, 0.0], [-5.73, 9.924, 0.0], [0.0, 0.0, 24.078]], "sites_fractional": [["Mo", 0.143, 0.6461, 0.0727], ["Se", 0.8109, 0.3152, 0.0014], ["Se", 0.8104, 0.3132, 0.1392], ["Mo", 0.3113, 0.9805, 0.0719], ["Se", 0.9765, 0.6463, 0.0044], ["Se", 0.9752, 0.6458, 0.141], ["Mo", 0.1436, 0.1472, 0.0705], ["Se", 0.8101, 0.8119, 0.0025], ["Se", 0.8083, 0.813, 0.14], ["Mo", 0.3098, 0.4806, 0.071], ["Se", 0.9764, 0.1462, 0.0011], ["Se", 0.9743, 0.1461, 0.1379], ["Mo", 0.4773, 0.8132, 0.072], ["Se", 0.1439, 0.4825, 0.0022], ["Se", 0.1424, 0.4781, 0.1401], ["Mo", 0.4773, 0.3134, 0.0704], ["Se", 0.1436, 0.9787, 0.0028], ["Se", 0.1437, 0.9811, 0.14], ["Mo", 0.6426, 0.6459, 0.0714], ["Se", 0.31, 0.314, 0.002], ["Se", 0.311, 0.3143, 0.1386], ["Mo", 0.8086, 0.9789, 0.0703], ["Se", 0.4771, 0.6474, 0.0027], ["Se", 0.4763, 0.6459, 0.1403], ["Mo", 0.6454, 0.1474, 0.0699], ["Se", 0.3093, 0.8123, 0.0047], ["Se", 0.311, 0.8141, 0.1412], ["Mo", 0.8091, 0.4793, 0.0715], ["Se", 0.4762, 0.1456, 0.0018], ["Se", 0.4811, 0.1481, 0.1383], ["Mo", 0.976, 0.8127, 0.072], ["Se", 0.644, 0.4802, 0.002], ["Se", 0.6419, 0.4792, 0.1398], ["Mo", 0.9767, 0.3143, 0.0702], ["Se", 0.6419, 0.9784, 0.0019], ["Se", 0.6442, 0.9815, 0.1397], ["Si", 0.9994, 0.5333, 0.5017], ["Si", 0.5459, 0.4592, 0.4611], ["O", 0.891, 0.8911, 0.7958], ["Hf", 0.3392, 0.7783, 0.5382], ["O", 0.7883, 0.9394, 0.5622], ["O", 0.9821, 0.9545, 0.2754], ["O", 0.6743, 0.3685, 0.2707], ["Si", 0.8804, 0.5661, 0.7071], ["O", 0.8235, 0.2485, 0.698], ["Hf", 0.6829, 0.0102, 0.5233], ["O", 0.7908, 0.1443, 0.5926], ["Hf", 0.6604, 0.9013, 0.374], ["O", 0.0007, 0.1783, 0.7679], ["Hf", 0.8338, 0.7843, 0.3182], ["O", 0.3035, 0.0551, 0.667], ["Hf", 0.461, 0.0577, 0.6238], ["O", 0.551, 0.388, 0.5187], ["O", 0.5402, 0.9424, 0.6649], ["O", 0.1425, 0.4609, 0.7307], ["O", 0.0298, 0.4055, 0.6305], ["O", 0.1285, 0.2221, 0.2538], ["O", 0.4417, 0.3376, 0.4195], ["O", 0.2243, 0.3999, 0.5347], ["Hf", 0.1862, 0.9813, 0.5205], ["Hf", 0.2228, 0.4952, 0.4668], ["O", 0.2457, 0.1951, 0.8714], ["O", 0.7061, 0.6027, 0.2967], ["O", 0.2381, 0.7036, 0.8203], ["O", 0.0222, 0.7609, 0.7989], ["O", 0.5299, 0.2289, 0.3428], ["O", 0.3525, 0.6936, 0.456], ["Hf", 0.0146, 0.6021, 0.8401], ["O", 0.0218, 0.6627, 0.676], ["O", 0.8514, 0.5077, 0.883], ["O", 0.3844, 0.1213, 0.5548], ["Si", 0.8784, 0.0662, 0.602], ["O", 0.1731, 0.1631, 0.3478], ["O", 0.5674, 0.1901, 0.4748], ["Si", 0.58, 0.7128, 0.499], ["Hf", 0.1847, 0.0552, 0.2859], ["O", 0.1869, 0.6816, 0.3814], ["O", 0.8843, 0.4386, 0.5439], ["O", 0.0343, 0.8944, 0.4622], ["O", 0.8008, 0.1586, 0.2626], ["Hf", 0.8243, 0.0143, 0.8139], ["Si", 0.938, 0.8064, 0.7591], ["O", 0.6202, 0.2392, 0.5862], ["Hf", 0.9448, 0.3311, 0.7656], ["O", 0.609, 0.0538, 0.3619], ["Hf", 0.9217, 0.1043, 0.2959], ["O", 0.2541, 0.9481, 0.8277], ["O", 0.0385, 0.914, 0.7108], ["O", 0.6748, 0.5234, 0.4183], ["O", 0.3747, 0.9045, 0.4043], ["O", 0.4206, 0.644, 0.861], ["O", 0.1817, 0.3058, 0.6673], ["Si", 0.1252, 0.2418, 0.5245], ["O", 0.262, 0.5464, 0.2766], ["O", 0.7164, 0.7034, 0.5052], ["O", 0.4822, 0.5592, 0.471], ["O", 0.8571, 0.0701, 0.3754], ["O", 0.4916, 0.7295, 0.5475], ["O", 0.9107, 0.4963, 0.7625], ["O", 0.3455, 0.1443, 0.239], ["O", 0.7418, 0.8974, 0.3], ["O", 0.1544, 0.6, 0.527], ["Si", 0.3466, 0.753, 0.3938], ["Hf", 0.0843, 0.1313, 0.7072], ["O", 0.1285, 0.7461, 0.8992], ["O", 0.2609, 0.4169, 0.3986], ["O", 0.414, 0.4017, 0.3067], ["Hf", 0.5824, 0.4313, 0.3358], ["O", 0.5022, 0.9717, 0.549], ["Si", 0.1658, 0.4408, 0.6632], ["Si", 0.3155, 0.2512, 0.8105], ["Hf", 0.3746, 0.0681, 0.7515], ["O", 0.0254, 0.4407, 0.4539], ["Hf", 0.1513, 0.8367, 0.4034], ["Hf", 0.9169, 0.2556, 0.4115], ["O", 0.2993, 0.8374, 0.6129], ["O", 0.6246, 0.8555, 0.4622], ["O", 0.7844, 0.4532, 0.6641], ["O", 0.2908, 0.5885, 0.6468], ["Hf", 0.835, 0.3422, 0.6171], ["Si", 0.266, 0.8277, 0.8635], ["O", 0.0236, 0.1577, 0.5718], ["O", 0.4482, 0.2377, 0.8001], ["O", 0.4642, 0.7571, 0.3566], ["O", 0.8157, 0.3244, 0.3681], ["Hf", 0.6992, 0.2181, 0.3102], ["O", 0.4154, 0.8883, 0.8854], ["Si", 0.5335, 0.24, 0.5323], ["O", 0.0296, 0.2908, 0.3362], ["O", 0.2163, 0.1745, 0.5084], ["O", 0.3147, 0.3913, 0.8028], ["Hf", 0.2663, 0.5363, 0.8014], ["O", 0.9565, 0.7509, 0.3702], ["O", 0.9652, 0.636, 0.4698], ["Hf", 0.2302, 0.3855, 0.3142], ["O", 0.0897, 0.9014, 0.5874], ["Hf", 0.5148, 0.8452, 0.8259], ["O", 0.6835, 0.9174, 0.869], ["O", 0.7855, 0.1742, 0.8019], ["O", 0.9088, 0.0442, 0.6641], ["O", 0.2825, 0.0637, 0.4274], ["O", 0.6768, 0.9255, 0.7611], ["O", 0.225, 0.1378, 0.7615], ["O", 0.2064, 0.929, 0.33], ["O", 0.4158, 0.6991, 0.7565], ["Hf", 0.8525, 0.722, 0.4481], ["Hf", 0.1433, 0.8536, 0.6584], ["Hf", 0.2407, 0.2201, 0.423], ["O", 0.0668, 0.4495, 0.8322], ["O", 0.2776, 0.852, 0.7198], ["O", 0.7863, 0.1481, 0.4697], ["Hf", 0.3746, 0.7672, 0.6871], ["O", 0.5408, 0.155, 0.6988], ["Hf", 0.4747, 0.1034, 0.4064], ["O", 0.0732, 0.2375, 0.4596], ["O", 0.8252, 0.6658, 0.7298], ["O", 0.7581, 0.7907, 0.3925], ["O", 0.499, 0.9976, 0.783], ["Hf", 0.6581, 0.0814, 0.728], ["O", 0.2418, 0.8536, 0.493], ["H", 0.736, 0.4426, 0.2474], ["H", 0.3383, 0.636, 0.2763], ["H", 0.1362, 0.2397, 0.2141], ["H", 0.4115, 0.2386, 0.2408], ["H", 0.7594, 0.4354, 0.8748], ["H", 0.1572, 0.8955, 0.8156], ["H", 0.4727, 0.6085, 0.8776], ["H", 0.2482, 0.1153, 0.8823]]}, "structure_after_r2scan": {"lattice_angstrom": [[11.46, 0.0, 0.0], [-5.73, 9.924, 0.0], [0.0, 0.0, 24.078]], "sites_fractional": [["Mo", 0.131, 0.6245, 0.0725], ["Se", 0.7995, 0.2932, 0.0009], ["Se", 0.7984, 0.2913, 0.1391], ["Mo", 0.2993, 0.9585, 0.0716], ["Se", 0.9654, 0.6255, 0.0034], ["Se", 0.9635, 0.6243, 0.1413], ["Mo", 0.1318, 0.1249, 0.071], ["Se", 0.7994, 0.7908, 0.0018], ["Se", 0.7969, 0.7908, 0.1403], ["Mo", 0.298, 0.4591, 0.0705], ["Se", 0.9646, 0.1239, 0.0015], ["Se", 0.962, 0.1235, 0.1389], ["Mo", 0.4657, 0.7923, 0.0717], ["Se", 0.1317, 0.4604, 0.0016], ["Se", 0.1308, 0.4564, 0.1403], ["Mo", 0.4661, 0.2911, 0.0703], ["Se", 0.1321, 0.9579, 0.0025], ["Se", 0.1329, 0.9594, 0.1409], ["Mo", 0.632, 0.6246, 0.0708], ["Se", 0.2984, 0.2919, 0.0019], ["Se", 0.3006, 0.294, 0.1384], ["Mo", 0.7967, 0.9565, 0.0705], ["Se", 0.4656, 0.626, 0.0022], ["Se", 0.4652, 0.6245, 0.14], ["Mo", 0.6334, 0.1244, 0.0695], ["Se", 0.2975, 0.7899, 0.004], ["Se", 0.2992, 0.7921, 0.1413], ["Mo", 0.7982, 0.4584, 0.0711], ["Se", 0.4647, 0.1235, 0.001], ["Se", 0.4702, 0.1253, 0.1385], ["Mo", 0.9652, 0.7919, 0.072], ["Se", 0.6324, 0.4582, 0.0014], ["Se", 0.6311, 0.4579, 0.1397], ["Mo", 0.9651, 0.292, 0.0702], ["Se", 0.6307, 0.9562, 0.0011], ["Se", 0.6323, 0.9591, 0.1401], ["Si", 0.0051, 0.5383, 0.5008], ["Si", 0.5514, 0.4666, 0.4612], ["O", 0.8899, 0.8954, 0.7941], ["Hf", 0.343, 0.784, 0.5392], ["O", 0.7904, 0.9453, 0.5607], ["O", 0.9859, 0.9578, 0.2758], ["O", 0.6778, 0.376, 0.2716], ["Si", 0.8854, 0.5731, 0.7061], ["O", 0.826, 0.2543, 0.6973], ["Hf", 0.6876, 0.0205, 0.5225], ["O", 0.7975, 0.1519, 0.5914], ["Hf", 0.6678, 0.9093, 0.3748], ["O", 0.0027, 0.1836, 0.7665], ["Hf", 0.8377, 0.7894, 0.3185], ["O", 0.3057, 0.0615, 0.6672], ["Hf", 0.464, 0.0639, 0.6246], ["O", 0.5564, 0.3948, 0.5188], ["O", 0.5439, 0.9496, 0.6656], ["O", 0.1467, 0.4676, 0.7307], ["O", 0.035, 0.4135, 0.6305], ["O", 0.1321, 0.2258, 0.2533], ["O", 0.446, 0.3457, 0.4196], ["O", 0.2285, 0.4053, 0.5338], ["Hf", 0.1923, 0.9887, 0.5201], ["Hf", 0.2316, 0.5036, 0.4664], ["O", 0.238, 0.1945, 0.8707], ["O", 0.7089, 0.6082, 0.2978], ["O", 0.2324, 0.7072, 0.8191], ["O", 0.0211, 0.7656, 0.7993], ["O", 0.5331, 0.2343, 0.3438], ["O", 0.3585, 0.7018, 0.4561], ["Hf", 0.0128, 0.6055, 0.8401], ["O", 0.0281, 0.6699, 0.6756], ["O", 0.8469, 0.5062, 0.8805], ["O", 0.3894, 0.128, 0.555], ["Si", 0.8821, 0.0706, 0.6009], ["O", 0.1807, 0.1689, 0.347], ["O", 0.573, 0.1957, 0.4756], ["Si", 0.5844, 0.7195, 0.4997], ["Hf", 0.1885, 0.0588, 0.2853], ["O", 0.1927, 0.6874, 0.3813], ["O", 0.889, 0.4428, 0.5428], ["O", 0.0397, 0.9008, 0.4624], ["O", 0.8029, 0.1631, 0.2632], ["Hf", 0.8274, 0.021, 0.8134], ["Si", 0.9395, 0.8112, 0.7583], ["O", 0.6246, 0.2449, 0.5867], ["Hf", 0.9481, 0.3374, 0.765], ["O", 0.6155, 0.0618, 0.3632], ["Hf", 0.9243, 0.108, 0.2944], ["O", 0.2545, 0.9532, 0.828], ["O", 0.0421, 0.9193, 0.7107], ["O", 0.6805, 0.5301, 0.4187], ["O", 0.3793, 0.9107, 0.4045], ["O", 0.426, 0.6523, 0.8598], ["O", 0.1849, 0.312, 0.667], ["Si", 0.1298, 0.2469, 0.5237], ["O", 0.265, 0.5521, 0.2763], ["O", 0.7206, 0.7093, 0.5052], ["O", 0.4867, 0.5662, 0.4706], ["O", 0.8645, 0.076, 0.3748], ["O", 0.4926, 0.7315, 0.5479], ["O", 0.9154, 0.5028, 0.7611], ["O", 0.3503, 0.1484, 0.2394], ["O", 0.7457, 0.903, 0.3006], ["O", 0.159, 0.6057, 0.5268], ["Si", 0.3526, 0.7601, 0.3937], ["Hf", 0.0872, 0.1367, 0.7065], ["O", 0.1266, 0.7496, 0.8994], ["O", 0.2631, 0.4216, 0.398], ["O", 0.4171, 0.4066, 0.3069], ["Hf", 0.5848, 0.4362, 0.3361], ["O", 0.5058, 0.9766, 0.5494], ["Si", 0.1708, 0.4481, 0.6635], ["Si", 0.3135, 0.2549, 0.811], ["Hf", 0.3768, 0.0746, 0.7523], ["O", 0.0323, 0.4463, 0.4533], ["Hf", 0.1552, 0.8412, 0.4036], ["Hf", 0.924, 0.2627, 0.4099], ["O", 0.303, 0.8438, 0.6137], ["O", 0.6279, 0.8619, 0.4631], ["O", 0.7905, 0.4609, 0.6624], ["O", 0.2954, 0.5967, 0.6473], ["Hf", 0.8407, 0.3488, 0.6167], ["Si", 0.2629, 0.8298, 0.8633], ["O", 0.0278, 0.1623, 0.5707], ["O", 0.4468, 0.2418, 0.8019], ["O", 0.4719, 0.7655, 0.3573], ["O", 0.8222, 0.3311, 0.3669], ["Hf", 0.7022, 0.2243, 0.3101], ["O", 0.4127, 0.889, 0.8857], ["Si", 0.5387, 0.2469, 0.5328], ["O", 0.034, 0.2942, 0.3351], ["O", 0.2227, 0.1816, 0.5078], ["O", 0.311, 0.3938, 0.8032], ["Hf", 0.2673, 0.5421, 0.8025], ["O", 0.9603, 0.7567, 0.3706], ["O", 0.9717, 0.6423, 0.4692], ["Hf", 0.2339, 0.3908, 0.3131], ["O", 0.095, 0.9104, 0.587], ["Hf", 0.5182, 0.8529, 0.827], ["O", 0.6874, 0.9279, 0.8691], ["O", 0.789, 0.1813, 0.8013], ["O", 0.9123, 0.0485, 0.6631], ["O", 0.2883, 0.0704, 0.4278], ["O", 0.6796, 0.9328, 0.7609], ["O", 0.2264, 0.143, 0.761], ["O", 0.2114, 0.9354, 0.3306], ["O", 0.4171, 0.7072, 0.7582], ["Hf", 0.8581, 0.7291, 0.4483], ["Hf", 0.1468, 0.8608, 0.6578], ["Hf", 0.2451, 0.2257, 0.4222], ["O", 0.0677, 0.4535, 0.8319], ["O", 0.2823, 0.8607, 0.7201], ["O", 0.7902, 0.1531, 0.4671], ["Hf", 0.3785, 0.7746, 0.6883], ["O", 0.5433, 0.1619, 0.6994], ["Hf", 0.4802, 0.1089, 0.4068], ["O", 0.0768, 0.2404, 0.4588], ["O", 0.8286, 0.6715, 0.7281], ["O", 0.7642, 0.7981, 0.3931], ["O", 0.5023, 0.0058, 0.7845], ["Hf", 0.6605, 0.089, 0.7291], ["O", 0.2473, 0.8603, 0.4935], ["H", 0.74, 0.4514, 0.2491], ["H", 0.3395, 0.6426, 0.2738], ["H", 0.1451, 0.2439, 0.2138], ["H", 0.4179, 0.2417, 0.2357], ["H", 0.7535, 0.4391, 0.8827], ["H", 0.1574, 0.9023, 0.816], ["H", 0.4414, 0.6332, 0.8972], ["H", 0.238, 0.1133, 0.8812]]}, "definitions": "The barrier for holes is the channel's valence edge less the insulator's, and that for electrons is the insulator's conduction edge less the channel's. By our own rule, the glass's valence edge passes over one filled level for every 20 anions, which in oxides usually puts it 0.2 to 0.7 eV under the highest, and with nitrogen can put it further. Its conduction edge passes over up to as many empty levels that are spread over fewer than ten atoms.", "run_times": ["r²SCAN and HSE06 on the channel in our DFT code, 2 runs (3 to 12 atoms): 10 to 58 s each on 16 vCPUs (AMD EPYC).", "melt, quench and vibrations of the glass with PET-MAD, 6 runs (102 atoms): 1,969 to 2,621 s each on 4 vCPUs (AMD EPYC).", "r²SCAN relaxation of the glass in our DFT code, 6 runs (102 atoms): 174 to 953 s each on 16 vCPUs (AMD EPYC, Intel Xeon).", "levels of the glass in our DFT code, once with HSE06 and twice with dielectric-dependent PBE0, 6 runs (102 atoms): 341 to 704 s each on 16 vCPUs (AMD EPYC, Intel Xeon).", "melt and quench of the film with PET-MAD, 16 runs (132 atoms): 1,466 to 2,608 s each on 4 vCPUs (AMD EPYC).", "relaxation of the sheet on the film with PET-MAD and D3, 16 runs (168 atoms): 446 to 769 s each on 4 vCPUs (AMD EPYC).", "r²SCAN+rVV10 relaxation of the stack in our DFT code, 16 runs (168 atoms): 84 to 420 s each on 16 vCPUs (AMD EPYC, Intel Xeon)."]}